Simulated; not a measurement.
{"formula": "NaSn(BF4)F2", "space_group": "P1", "property": "spin–orbit splittings at the band edges", "method": {"name": "r²SCAN with spin–orbit coupling", "program": "dft", "known_error": "In our tests on 11 semiconductors with no atom heavier than tellurium, r²SCAN's split-off energies were typically 5% under the measured ones (in Carrier and Wei, arXiv:cond-mat/0403409), while its gaps are usually too narrow, and its spin splittings have had only one test against measurement (Sakano et al., arXiv:1205.3005)."}, "notes": ["The bands, and so the gap, were made self-consistent with spin–orbit coupling, with no atom moved.", "Coordinates of k are in the reciprocal axes of the conventional cell.", "The remaining notes are on the crystal's structure and ground state.", "The gap of a halide in r²SCAN is typically 25 to 35% too narrow, by our tests."], "structure": {"cell": {"a": 4.649, "b": 4.711, "c": 6.302, "alpha": 66.26, "beta": 76.85, "gamma": 87.53}, "sites": [["Na", "1a", 0, 0, 0], ["Sn", "1a", 0.57, 0.6278, 0.7371], ["B", "1a", 0.1006, 0.3464, 0.3638], ["F", "1a", 0.0389, 0.0821, 0.3316], ["F", "1a", 0.1896, 0.2642, 0.5764], ["F", "1a", 0.3221, 0.5393, 0.1709], ["F", "1a", 0.5452, 0.151, 0.898], ["F", "1a", 0.8439, 0.5178, 0.3732], ["F", "1a", 0.9374, 0.5821, 0.8785]], "relaxed_in": "r²SCAN", "starting_structure": "a calculated one from the Alexandria database"}, "values": {"r²SCAN_gap_without_the_coupling_eV": 4.9, "r²SCAN_gap_with_the_coupling_eV": 4.87, "valence_top_at": "near k = (−0.49, 0.51, 0.05)", "conduction_bottom_at": "near k = (0.02, 0.02, −0.48)", "valence_spin_splitting_meV": 2, "valence_spin_splitting_coefficient_α_eV_Å": 0.07, "conduction_spin_splitting_meV": 14, "conduction_spin_splitting_coefficient_α_eV_Å": 0.18}, "ground_state": {"method": "r²SCAN", "program": "dft", "energy_above_hull_meV_per_atom": 48, "magnetic_order": "none"}, "notes_on_the_results": {"notes": ["Without the coupling, neither edge is a threefold level that lies clear of the other bands, so no split-off energy is given.", "Spins at the valence edge: the band's two branches lie 2.2 meV apart. The edge lies 0.053 Å⁻¹ from the zone-boundary point k = (0.5, −0.5, 0), where time reversal makes them meet, and under 1 meV higher than the band there. Near that point they part by 2αk, with a linear coefficient α of 0.07 eV Å roughly along [3 2 0] and next to nothing across it. The edge was found in a direction in which α is under 0.05 eV Å. The spins keep mostly to one axis, roughly along [2 −1 −2]. Their component along it makes up 94% of their squared length, with each direction of k weighted by its splitting squared. Rashba's pattern makes up 70% of the spins' squared length, with the same weights.", "Spins at the conduction edge: the band's two branches lie 14 meV apart. The edge lies 0.039 Å⁻¹ from the zone-boundary point k = (0, 0, 0.5), where time reversal makes them meet, and 2.3 meV lower than the band there. Near that point they part by 2αk, with a linear coefficient α of 0.18 eV Å roughly across [3 −1 −3] and next to nothing along it. The spins circle round the point at right angles to k, in Rashba's pattern. Their component along any one axis makes up at most 56% of their squared length, with each direction of k weighted by its splitting squared. Rashba's pattern makes up 96% of the spins' squared length, with the same weights."]}, "run_times": {"this_property": ["r²SCAN+SOC single point with band energies (9 atoms, 96 k-points, with a search for the band edges over many further k-points): 13 s on 16 vCPUs (AMD EPYC)."]}}